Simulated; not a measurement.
{"formula": "CaGe(PO4)2", "space_group": "C2/c", "property": "electric field gradients and quadrupole couplings", "method": {"name": "r²SCAN", "program": "dft", "known_error": "In our tests on 74 crystals, 83 quadrupole couplings of various elements lay typically 10% from the measured ones, and within 25% four times in five, though small ones can be far off."}, "notes": ["The gradients are for atoms at rest. Vzz is the tensor's principal value of largest size. A coupling is the size of eQVzz/h, for the isotope's tabulated quadrupole moment Q (Stone, IAEA, INDC(NDS)-0833, 2021). A site's number counts its element's sites in the structure's order.", "The remaining notes are on the crystal's structure and ground state.", "The gap in r²SCAN is typically 20 to 30% too narrow, by our tests."], "values": {"sites": {"Ca": {"Vzz_1e21_V_per_m2": -2.47, "asymmetry": 0.6, "isotope": "43Ca", "quadrupole_coupling_size_MHz": 2.44, "highest_NQR_line_MHz": 0.503}, "Ge": {"Vzz_1e21_V_per_m2": -5.42, "asymmetry": 0.56, "isotope": "73Ge", "quadrupole_coupling_size_MHz": 25.7, "highest_NQR_line_MHz": 4.17}, "P": {"Vzz_1e21_V_per_m2": -3.12, "asymmetry": 0.13}, "O1": {"Vzz_1e21_V_per_m2": 7.62, "asymmetry": 0.35, "Vzz_axis": "towards a neighbouring P", "isotope": "17O", "quadrupole_coupling_size_MHz": 4.72, "highest_NQR_line_MHz": 1.38}, "O2": {"Vzz_1e21_V_per_m2": 10.6, "asymmetry": 0.7, "Vzz_axis": "at 19° to its shortest bond (to P)", "isotope": "17O", "quadrupole_coupling_size_MHz": 6.58, "highest_NQR_line_MHz": 1.83}, "O3": {"Vzz_1e21_V_per_m2": 11.5, "asymmetry": 0.42, "Vzz_axis": "at 18° to its shortest bond (to P)", "isotope": "17O", "quadrupole_coupling_size_MHz": 7.13, "highest_NQR_line_MHz": 2.07}, "O4": {"Vzz_1e21_V_per_m2": 13.1, "asymmetry": 0.42, "Vzz_axis": "at 18° to its shortest bond (to P)", "isotope": "17O", "quadrupole_coupling_size_MHz": 8.09, "highest_NQR_line_MHz": 2.35}}}, "structure": {"cell": {"a": 15.698, "b": 5.083, "c": 7.779, "beta": 116.88}, "sites": [["Ca", "4e", 0, 0.6704, 0.25], ["Ge", "4c", 0.25, 0.25, 0], ["P", "8f", 0.1423, 0.2366, 0.256], ["O", "8f", 0.0444, 0.2775, 0.0924], ["O", "8f", 0.1433, 0.0293, 0.858], ["O", "8f", 0.161, 0.4663, 0.4025], ["O", "8f", 0.2259, 0.2292, 0.2069]], "relaxed_in": "r²SCAN", "starting_structure": "a measured one from the Crystallography Open Database"}, "ground_state": {"method": "r²SCAN", "program": "dft", "energy_above_hull_meV_per_atom": 0, "magnetic_order": "none"}, "notes_on_the_results": {"notes": ["By Löwdin's projections, O2's p orbital along the axis of Vzz holds 1.51 electrons, and the two across it 1.79 each on average; O3's p orbital along the axis of Vzz holds 1.51 electrons, and the two across it 1.80 each on average; O4's p orbital along the axis of Vzz holds 1.50 electrons, and the two across it 1.81 each on average. These counts move charge from anions to cations, so they compare only between sites with like neighbours, and to about 0.03 electron. They can explain a change of tens of percent in a gradient, but no smaller one."]}, "run_times": {"this_property": ["r²SCAN single point with electric field gradients (24 atoms, 135 k-points): 5 s on 16 vCPUs (AMD EPYC).", "r²SCAN single point (24 atoms, 135 k-points): 10 s on 16 vCPUs (AMD EPYC).", "Together these used 4.0 vCPU-minutes."]}}